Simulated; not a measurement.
{"title": "On bare α-Fe₂O₃(01-12), SiF₄ converts the oxide: one Fe atom leaves with F ligands, and the rest of the reagent stays", "sort": "conversion", "process": "A model of a step in thermal atomic layer etching. Materials and reagents are varied systematically, so this pair needn't be a known or workable etch.", "surface": "bare α-Fe₂O₃(01-12). The reacting atom is one of the top Fe atoms, chosen for its low coordination. It starts with 5 O as neighbours.", "notation": "Each energy is that of its equation's right side less the left, so it's negative where energy is released. What isn't in square brackets is a gas.", "series": [{"series": "On oxides, SiF₄ converts the oxide: a metal atom leaves with F ligands, and the rest of the reagent stays", "what_changes": "the surface", "here": "bare α-Fe₂O₃(01-12)"}, {"series": "On bare α-Fe₂O₃(01-12), a reagent converts the oxide: one Fe atom leaves with F ligands, and the rest of the reagent stays", "what_changes": "the reagent", "here": "SiF₄"}], "method": {"slab": "The slab was cut from the crystal, at r²SCAN+rVV10's lattice, as a stoichiometric and nonpolar one whose ending the learned potential PET-MAD chose. Both its sides were relaxed in r²SCAN+rVV10 before its lowest atoms were held. Its ions start in high spin, in an antiferromagnetic order. The searches for lower electronic states keep that order, and no Hubbard U is used. For this record DFT relaxed all but the 50 held atoms of the slab's 150 (Fe₆₀O₉₀), in a periodic cell of 11.36 by 11.91 Å at 86° (1.35 nm²) that is 30 Å high.", "dft": "Plane-wave PAW DFT in our DFT code, with a cutoff of 570 eV (around which the plane waves fade out), the Γ point alone, Gaussian smearing of 0.02 eV and a dipole correction. Each gas is one molecule in a box, at the same cutoff. Structures were converged on r²SCAN+rVV10's own forces, to 0.03 eV/Å unless a doubt says otherwise, by our optimiser, in which a learned potential only chooses the next point. Each energy is then a single point with a search for lower electronic states, magnetic ones included. The values in HSE06-D3(BJ), rev-vdW-DF2, RPBE and ωB97M-V are such single points on r²SCAN+rVV10's structures, and not those methods' own minima or saddles. RPBE has no dispersion term, so can put a state that dispersion binds, as it does a large adsorbed molecule, far too high.", "search": "Each changed surface was searched with the potential PET-MAD-S 1.6, learned from r²SCAN without spin, with D3(BJ) added, in 528 relaxations from random starts, short hot dynamics, ligands placed anew and hops of anions. That potential was shown Ga in place of Fe. The lowest forms were then annealed and ranked again by a second learned potential, for further starts. Only forms in which every ligand is whole and bonded to some metal atom or the new centre, and no other metal atom has moved by over 1.6 Å, were counted. Those counts include a deeper search, from new starts and with more moves of anions, for the surface with 1 Si in place of its Fe atom, and 1 F adsorbed. Molecules' shapes and spins were searched with the learned potential OrbMol-v2. DFT relaxed the lowest one or few of each, and its own lowest is given. A lower form may exist."}, "known_errors": ["This sort of step hasn't been checked against measurements on surfaces.", "A search with twice the effort and another seed led DFT to a form of one of the changed surfaces over 0.1 eV lower in 11 of 46 repeated cases (by up to 1.33 eV). Those repeats were made without any deeper search. On halides, slabs with 1.5 to 2.1 times the atoms changed 12 cases' energies by 0.076 eV on average (2.1% of their mean size), and by at most 0.22. VASP, on the same structures and where it found the same total moments, changed 26 cases' energies by 0.035 eV on average (1.3% of their mean size), and by at most 0.18. A finer k-mesh changed 24 cases' energies by 0.007 eV on average (0.2% of their mean size), and by at most 0.08.", "With two or more ligands on the atom, one search alone can miss a far lower form. ", "Molecules and crystals passed our check of the changes between like cases, against measured or tabulated enthalpies, which include the vibrations that these energies lack. r²SCAN+rVV10's mean errors, with their shares of the enthalpies' mean size, were 0.17 eV (5%) for 19 sublimations of halides, 0.10 eV (9%) for 13 gaseous dimers and adducts, 0.31 eV (33%) for 9 gas reactions that each exchange two to four F for Cl (half of it from InF₃ alone) and 0.33 eV (35%) for 4 reactions that form gaseous acetylacetonates. In the first two groups its values mostly lie above the enthalpies. On r²SCAN+rVV10's structures the four shares were 4, 8, 50 and 52% in HSE06-D3(BJ); 11, 10, 39 and 46% in rev-vdW-DF2; 43, 42, 41 and 53% in RPBE; 4, 5, 35 and 24% in ωB97M-V.", "Energies are electronic ones, extrapolated to no smearing, with no zero-point, thermal or entropy terms and no spin–orbit coupling. They hold for this slab and coverage, and the slab's size wasn't varied for this case.", "These are differences between minima. No barrier was calculated, nor any decomposition of the ligands, and each gas is the one written molecule, though some would condense or form larger ones.", "A conversion counts from the free reagent and the bare surface, so it includes the binding of all that stays. The merely adsorbed reagent may lie far lower, so a negative value doesn't show that the oxide is etched."], "values": [{"quantity": "energy of the conversion", "definition": "[the starting surface] + SiF₄ → [the surface with 1 Si in place of its Fe atom, and 1 F adsorbed] + FeF₃", "eV": {"r²SCAN+rVV10": 2.43, "HSE06-D3(BJ)": 1.78, "rev-vdW-DF2": 2.62, "RPBE": 2.37, "ωB97M-V": 1.96}, "agreement": "The 4 methods with dispersion agree on the sign, and span 0.84 eV, or 35% of r²SCAN+rVV10's value. RPBE, without dispersion, has the same sign as r²SCAN+rVV10."}], "notes": ["In the search for the surface with 1 Si in place of its Fe atom, and 1 F adsorbed, the learned potential met a form 0.44 eV below its own lowest, in which the surface rebuilt itself, and which DFT didn't calculate. That form was passed over, so the state may be metastable.", "HSE06-D3(BJ)'s values are less sure, since the program warned of the starting surface and the surface with 1 Si in place of its Fe atom, and 1 F adsorbed (dispersion reference change).", "D3's coefficients for Fe switch near these structures, by a step of about 0.14 eV for each such atom, so HSE06-D3(BJ)'s values, and any that build on them, are less sure."], "states": {"about": "All of these are r²SCAN+rVV10's, unless a key names another method. An atom's number is its place in the cell, and a bonded neighbour is any atom within about 1.3 times the sum of the covalent radii. Atoms' moments are Hirshfeld's. A slab's gap and edges are those of the whole thin slab at its k-points, surface states and underside included, so they aren't the material's own. Where a molecule has no bound empty level, its LUMO is a state of its box. The dipole is the whole cell's, and is positive where its positive end is on top. Numbers differ from state to state. Positions are those of the reacting atom, its ligands and their bonded neighbours, or of the atoms around a vacancy, with the vacuum along +z.", "each": [{"state": "the starting surface", "formula": "Fe₆₀O₉₀", "bonded_neighbours_Å": {"Fe35": "O137 1.84, O134 1.89, O103 1.97, O101 1.98, O102 2.18"}, "bonds_that_tie_it_to_the_surface_Å": {"Fe35": [1.84, 1.89, 1.97, 1.98, 2.18]}, "bader_charges_e": {"Fe35": 1.76}, "moments_muB": {"cell": 0.0, "Fe35": -3.85, "sizes on the other Fe": "3.85 to 3.90"}, "gap_eV": {"r²SCAN+rVV10": 1.35, "HSE06-D3(BJ)": 3.24}, "band_edges_from_the_vacuum_eV": {"r²SCAN+rVV10": {"highest_filled": -5.79, "lowest_empty": -4.45}, "HSE06-D3(BJ)": {"highest_filled": -6.78, "lowest_empty": -3.55}}, "dipole_e_Å": 0.01, "positions_Å": "Fe35 8.18 10.28 15.08; O101 9.91 11.05 14.50; O102 9.13 8.40 14.50; O103 7.46 10.23 13.24; O134 6.82 9.03 15.50; O137 7.30 11.84 15.50"}, {"state": "SiF₄", "formula": "SiF₄", "bonded_neighbours_Å": {"Si1": "F4 1.56, F5 1.56, F2 1.56, F3 1.56"}, "bader_charges_e": {"Si1": 3.4, "F5": -0.85}}, {"state": "the surface with 1 Si in place of its Fe atom, and 1 F adsorbed", "formula": "Fe₅₉SiO₉₀F", "other_starts_relaxed_by_dft_lie_higher_by_eV": [0.02, 0.37, 0.38, 0.38], "bonded_neighbours_Å": {"Si150": "F151 1.61, O136 1.71, O133 1.76, O100 1.82, O102 1.93, O101 2.04"}, "bonds_that_tie_it_to_the_surface_Å": {"Si150": [1.71, 1.76, 1.82, 1.93, 2.04]}, "ligands'_bonds_to_metal_atoms_Å": ["F: F151–Si150 1.61"], "bader_charges_e": {"Si150": 3.33, "F151": -0.87}, "moments_muB": {"cell": 5.0, "Si150": 0.04, "sizes on the other Fe": "3.85 to 3.93"}, "gap_eV": {"r²SCAN+rVV10": 1.34, "HSE06-D3(BJ)": 3.22}, "band_edges_from_the_vacuum_eV": {"r²SCAN+rVV10": {"highest_filled": -6.14, "lowest_empty": -4.8}, "HSE06-D3(BJ)": {"highest_filled": -7.16, "lowest_empty": -3.94}}, "dipole_e_Å": -0.25, "positions_Å": "O100 9.73 10.98 14.42; O101 9.09 8.49 14.49; O102 7.54 10.20 13.32; O133 6.88 9.13 15.40; O136 7.35 11.69 15.35; Si150 8.22 10.23 15.12; F151 8.88 10.06 16.58"}, {"state": "FeF₃", "formula": "FeF₃", "other_starts_relaxed_by_dft_lie_higher_by_eV": [0.0], "bonded_neighbours_Å": {"Fe1": "F3 1.75, F4 1.75, F2 1.75"}, "bader_charges_e": {"Fe1": 1.92, "F2": -0.64, "F3": -0.64, "F4": -0.64}, "moments_muB": {"molecule": 5.0, "Fe1": 4.18, "F2": 0.27, "F3": 0.27, "F4": 0.27}, "homo_lumo_gap_eV": {"r²SCAN+rVV10": 2.2, "HSE06-D3(BJ)": 4.5}, "positions_Å": "Fe1 8.20 8.01 8.03; F2 6.78 8.03 6.99; F3 9.23 6.60 8.08; F4 8.58 9.41 9.02"}]}, "run_times": ["r²SCAN+rVV10 relaxation in our DFT code, with the learned potential PET-MAD choosing the steps, 6 runs (150 to 151 atoms): 288 to 1,643 s each on 16 vCPUs (AMD EPYC, Intel Xeon, Intel Xeon 6975P-C).", "r²SCAN+rVV10 single point in our DFT code, with a search for lower electronic states, 6 runs (150 to 151 atoms): 230 to 481 s each on 16 vCPUs (AMD EPYC, Intel Xeon, Intel Xeon 6975P-C).", "search for low forms with the learned potential PET-MAD and D3(BJ), 4 runs (151 to 152 atoms): 2,299 to 5,745 s each on 16 vCPUs (AMD EPYC, Intel Xeon).", "search for low forms with the learned potential PET-MAD and D3(BJ) (150 atoms): 2,858 s on 32 vCPUs (AMD EPYC).", "rev-vdW-DF2 single point in our DFT code, with a search for lower electronic states, 2 runs (150 to 151 atoms): 80 to 117 s each on 16 vCPUs (AMD EPYC).", "RPBE single point in our DFT code, with a search for lower electronic states, 2 runs (150 to 151 atoms): 80 to 270 s each on 16 vCPUs (AMD EPYC, Intel Xeon Platinum 8375C).", "HSE06-D3(BJ) single point in our DFT code, with a search for lower electronic states (150 atoms): 29 s on one H200.", "ωB97M-V single point in our DFT code, with a search for lower electronic states, 2 runs (150 to 151 atoms): 61 to 69 s each on one H100.", "search for a molecule's low forms with the learned potential OrbMol-v2, 2 runs (4 to 5 atoms): 18 to 37 s each on 8 vCPUs (AMD EPYC).", "r²SCAN+rVV10 relaxation of a molecule in our DFT code, with the learned potential OrbMol-v2 choosing the steps, 3 runs (4 to 5 atoms): 15 to 58 s each on 16 vCPUs (AMD EPYC).", "r²SCAN+rVV10 single point of a molecule in our DFT code, with a search for lower electronic states, 3 runs (4 to 5 atoms): 31 to 60 s each on 8 vCPUs (AMD EPYC).", "rev-vdW-DF2 single point of a molecule in our DFT code, with a search for lower electronic states, 2 runs (4 to 5 atoms): 24 to 31 s each on 8 vCPUs (AMD EPYC).", "RPBE single point of a molecule in our DFT code, with a search for lower electronic states, 2 runs (4 to 5 atoms): 10 to 19 s each on 8 vCPUs (AMD EPYC).", "HSE06-D3(BJ) single point of a molecule in our DFT code, with a search for lower electronic states (5 atoms): 26 s on 8 vCPUs (AMD EPYC).", "ωB97M-V single point of a molecule in our DFT code, with a search for lower electronic states (5 atoms): 57 s on 8 vCPUs (AMD EPYC).", "anneals by molecular dynamics, and relaxations with a learned potential, and not DFT (151 atoms): 54 s on one shared H100.", "HSE06-D3(BJ) single point in our DFT code, with a search for lower electronic states (151 atoms): 34 s on one H100.", "HSE06-D3(BJ) single point of a molecule in our DFT code, with a search for lower electronic states (4 atoms): 14 s on one H200.", "ωB97M-V single point of a molecule in our DFT code, with a search for lower electronic states (4 atoms): 18 s on one H200."]}